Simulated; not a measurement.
{"formula": "Ca2NbMoO6", "space_group": "P2_1/c", "property": "phonon spectrum", "method": {"name": "harmonic phonons by finite displacements in r²SCAN+U", "program": "The DFT code for the forces and phonopy 4.13 for the interpolation, with our own scripts for the force constants and sums", "known_error": "In our tests of r²SCAN on magnetic insulators, mostly with a U, the highest optical frequency at Γ, without any longitudinal shift, was typically 1% from the measured one and at worst 35% (17 crystals), and the entropy, which lacks the spins' part, up to 22% too low (4)."}, "notes": ["The force constants are from frozen waves at 8 distinct wavevectors, on a superlattice that is at least 10 Å across.", "The LO–TO splitting is from Born charges and ε∞ found by perturbation theory with PBEsol+U, on the crystal as relaxed in PBEsol+U, with a U of 4.38 eV on Mo, so the longitudinal modes and the highest frequency are less sure than the rest.", "The sums over the modes are given whether or not the crystal survives to each temperature, and leave out anharmonicity, thermal expansion and the spins' part.", "An instability between the calculated wavevectors could be missed, as could a weak one to a uniform strain.", "The Debye temperature is that of a Debye spectrum with the same mean frequency, and can lie far from the usual one, which rests on the sound waves.", "The dispersion's lines are in the reciprocal axes of the conventional cell, and run from Γ up to the wave that doubles the primitive cell. A point with * is interpolated, which is least sure for the lowest branches, and can make a real mode imaginary. At ζ = 0 the longitudinal modes have their shift for that direction.", "Wavevectors q are in the reciprocal axes of the conventional cell.", "The remaining notes are on the crystal's structure and ground state.", "A non-collinear magnetic order, of which none was calculated, may be lower.", "The gap in r²SCAN+U may be too narrow, but a U on Mo or W can also open a gap in a crystal that is really a metal.", "r²SCAN+U can choose the wrong magnetic order, or give one to a crystal that really has none."], "caution": "The crystal's structure or ground state is in some doubt; see the notes after the results.", "values": {"has_imaginary_modes": false, "highest_frequency_cm-1": 775, "optical_frequencies_at_gamma_cm-1": [107, 123, 143, 144, 147, 162, 162, 165, 173, 174, 184, 194, 197, 207, 213, 224, 227, 243, 247, 257, 263, 265, 270, 275, 282, 290, 302, 314, 317, 318, 332, 335, 349, 349, 362, 364, 371, 375, 409, 421, 422, 429, 431, 458, 479, 507, 512, 521, 531, 538, 541, 604, 608, 620, 719, 771, 774], "frequencies_at_zone_boundary_cm-1": {"q = (0, 0, 1/2)": [74, 74, 82, 82, 127, 127, 150, 150, 159, 159, 180, 180, 188, 188, 196, 196, 220, 220, 227, 227, 233, 233, 249, 249, 265, 265, 276, 276, 299, 299, 322, 322, 337, 337, 345, 345, 354, 354, 358, 358, 413, 413, 433, 433, 445, 445, 455, 455, 510, 510, 538, 538, 580, 580, 612, 612, 730, 730, 772, 772], "q = (1/2, 1/2, 1/2)": [98, 98, 103, 103, 138, 138, 145, 145, 151, 151, 152, 152, 172, 172, 192, 192, 198, 198, 221, 221, 229, 229, 243, 243, 256, 256, 275, 275, 314, 314, 326, 326, 328, 328, 364, 364, 375, 375, 387, 387, 401, 401, 405, 405, 464, 464, 477, 477, 511, 511, 531, 531, 534, 534, 613, 613, 718, 718, 770, 770], "q = (1/2, 0, 1/2)": [101, 101, 112, 112, 133, 133, 137, 137, 143, 143, 158, 158, 196, 196, 204, 204, 214, 214, 218, 218, 228, 228, 246, 246, 262, 262, 282, 282, 299, 299, 310, 310, 338, 338, 348, 348, 353, 353, 389, 389, 392, 392, 415, 415, 470, 470, 477, 477, 527, 527, 563, 563, 570, 570, 598, 598, 730, 730, 770, 770], "q = (0, 1/2, 1/2)": [104, 104, 116, 116, 122, 122, 139, 139, 148, 148, 168, 168, 198, 198, 210, 210, 215, 215, 232, 232, 235, 235, 252, 252, 265, 265, 282, 282, 302, 302, 304, 304, 326, 326, 340, 340, 353, 353, 380, 380, 400, 400, 428, 428, 455, 455, 466, 466, 559, 559, 574, 574, 576, 576, 590, 590, 737, 737, 770, 770], "q = (1/2, 0, 0)": [105, 110, 119, 122, 124, 126, 129, 137, 139, 142, 160, 174, 186, 197, 205, 208, 208, 219, 224, 230, 240, 244, 248, 250, 257, 261, 263, 267, 302, 306, 308, 322, 324, 335, 338, 346, 352, 372, 379, 384, 387, 394, 418, 421, 465, 472, 473, 479, 557, 559, 567, 569, 571, 579, 587, 588, 734, 737, 770, 770], "q = (0, 1/2, 0)": [106, 106, 108, 108, 130, 130, 144, 144, 151, 151, 173, 173, 179, 179, 194, 194, 205, 205, 227, 227, 245, 245, 252, 252, 266, 266, 290, 290, 302, 302, 311, 311, 330, 330, 343, 343, 347, 347, 377, 377, 412, 412, 417, 417, 455, 455, 470, 470, 527, 527, 564, 564, 582, 582, 597, 597, 732, 732, 770, 770], "q = (1/2, 1/2, 0)": [111, 111, 117, 117, 131, 131, 138, 138, 148, 148, 153, 153, 178, 178, 182, 182, 200, 200, 223, 223, 225, 225, 240, 240, 271, 271, 283, 283, 303, 303, 321, 321, 351, 351, 359, 359, 367, 367, 390, 390, 392, 392, 399, 399, 471, 471, 479, 479, 512, 512, 531, 531, 583, 583, 595, 595, 723, 723, 770, 770]}, "dispersion_cm-1": {"(ζ, 0, 0)": {"ζ = 0": [0, 0, 0, 107, 124, 143, 147, 149, 162, 162, 165, 173, 175, 184, 194, 207, 209, 213, 224, 227, 243, 247, 257, 263, 265, 275, 278, 286, 290, 313, 314, 318, 319, 332, 335, 349, 352, 362, 371, 373, 409, 417, 422, 429, 431, 444, 458, 479, 507, 512, 521, 538, 538, 604, 608, 620, 716, 719, 771, 774], "ζ = 1/4*": [69, 80, 111, 119, 126, 130, 133, 139, 149, 156, 163, 174, 179, 192, 199, 199, 205, 211, 220, 222, 242, 245, 247, 261, 266, 268, 288, 292, 295, 296, 304, 322, 328, 331, 335, 353, 360, 364, 365, 368, 405, 411, 414, 421, 448, 466, 467, 478, 522, 527, 541, 549, 561, 594, 600, 610, 722, 724, 773, 774], "ζ = 1/2": [105, 110, 119, 122, 124, 126, 129, 137, 139, 142, 160, 174, 186, 197, 205, 208, 208, 219, 224, 230, 240, 244, 248, 250, 257, 261, 263, 267, 302, 306, 308, 322, 324, 335, 338, 346, 352, 372, 379, 384, 387, 394, 418, 421, 465, 472, 473, 479, 557, 559, 567, 569, 571, 579, 587, 588, 734, 737, 770, 770]}, "(0, ζ, 0)": {"ζ = 0": [0, 0, 0, 107, 123, 144, 144, 147, 162, 162, 165, 173, 174, 184, 194, 197, 213, 217, 224, 227, 245, 247, 257, 263, 265, 270, 277, 282, 290, 302, 314, 317, 324, 332, 347, 349, 362, 364, 371, 375, 391, 421, 422, 429, 431, 431, 458, 479, 507, 520, 531, 535, 541, 604, 608, 620, 719, 720, 771, 774], "ζ = 1/4*": [60, 66, 109, 120, 128, 135, 140, 146, 154, 154, 164, 170, 174, 183, 188, 198, 199, 216, 226, 236, 240, 241, 252, 263, 264, 273, 286, 291, 295, 299, 312, 323, 326, 327, 345, 345, 353, 356, 365, 390, 398, 410, 421, 425, 440, 441, 468, 478, 522, 528, 536, 544, 557, 598, 601, 616, 722, 728, 771, 775], "ζ = 1/2": [106, 106, 108, 108, 130, 130, 144, 144, 151, 151, 173, 173, 179, 179, 194, 194, 205, 205, 227, 227, 245, 245, 252, 252, 266, 266, 290, 290, 302, 302, 311, 311, 330, 330, 343, 343, 347, 347, 377, 377, 412, 412, 417, 417, 455, 455, 470, 470, 527, 527, 564, 564, 582, 582, 597, 597, 732, 732, 770, 770]}, "(0, 0, ζ)": {"ζ = 0": [0, 0, 0, 107, 127, 143, 147, 150, 162, 162, 165, 173, 184, 189, 194, 198, 207, 213, 224, 227, 243, 247, 257, 265, 267, 275, 278, 283, 290, 307, 314, 318, 322, 332, 335, 349, 362, 364, 371, 375, 409, 419, 422, 422, 429, 431, 458, 479, 508, 512, 521, 538, 541, 604, 608, 620, 719, 719, 771, 774], "ζ = 1/4*": [39, 43, 84, 99, 113, 132, 136, 152, 158, 170, 179, 186, 187, 191, 194, 201, 202, 207, 217, 228, 239, 246, 256, 259, 267, 270, 272, 279, 298, 305, 313, 318, 331, 333, 338, 350, 355, 360, 365, 369, 411, 417, 428, 431, 432, 437, 454, 472, 509, 512, 536, 540, 544, 600, 609, 617, 724, 725, 771, 774], "ζ = 1/2": [74, 74, 82, 82, 127, 127, 150, 150, 159, 159, 180, 180, 188, 188, 196, 196, 220, 220, 227, 227, 233, 233, 249, 249, 265, 265, 276, 276, 299, 299, 322, 322, 337, 337, 345, 345, 354, 354, 358, 358, 413, 413, 433, 433, 445, 445, 455, 455, 510, 510, 538, 538, 580, 580, 612, 612, 730, 730, 772, 772]}}, "density_of_states": {"bin_width_cm-1": 40, "percent_of_modes": [0, 1, 5, 11, 9, 10, 9, 7, 9, 7, 5, 6, 1, 6, 4, 2, 0, 0, 3, 3]}, "mean_frequency_cm-1": 339, "mean_frequency_by_element_cm-1": {"Ca": 205, "Nb": 256, "Mo": 235, "O": 415}, "debye_temperature_of_the_mean_frequency_K": 650, "widest_gap_cm-1": 96, "branch_groups": [{"branches": 48, "range_cm-1": [0, 483], "kinetic_energy_percent": {"O": 51, "Ca": 25, "Mo": 12, "Nb": 12}}, {"branches": 8, "range_cm-1": [507, 620], "kinetic_energy_percent": {"O": 97}}, {"branches": 2, "range_cm-1": [716, 737], "kinetic_energy_percent": {"O": 92}}, {"branches": 2, "range_cm-1": [769, 775], "kinetic_energy_percent": {"O": 98}}], "zero_point_energy_meV_per_atom": 63.0, "vibrational_free_energy_meV_per_atom": {"50 K": 63, "100 K": 62, "200 K": 53, "298 K": 37, "600 K": -50, "1000 K": -220}, "vibrational_entropy_J_per_K_mol_atoms": {"50 K": 0.8, "100 K": 4.1, "200 K": 12.3, "298 K": 19.4, "600 K": 34.6, "1000 K": 46.8}, "isochoric_heat_capacity_J_per_K_mol_atoms": {"50 K": 2.3, "100 K": 7.9, "200 K": 15.8, "298 K": 19.6, "600 K": 23.3, "1000 K": 24.3}, "isochoric_specific_heat_at_298_K_J_per_g_K": 0.538, "mean_on_site_force_constant_N_per_m": {"Ca": 116, "Nb": 461, "Mo": 376, "O": 191}, "rms_displacement_along_one_axis_at_298_K_Å": {"Ca": 0.084, "Nb": 0.055, "Mo": 0.053, "O": 0.081}, "rms_displacement_along_one_axis_at_0_K_Å": {"Ca": 0.049, "Nb": 0.031, "Mo": 0.03, "O": 0.057}, "rms_displacement_by_axis_at_298_K_Å": {"Ca": {"a": 0.083, "b": 0.079, "c": 0.086}, "Nb": {"a": 0.056, "b": 0.055, "c": 0.055}, "Mo": {"a": 0.054, "b": 0.052, "c": 0.054}, "O": {"a": 0.08, "b": 0.08, "c": 0.082}}}, "structure": {"cell": {"a": 5.483, "b": 5.678, "c": 9.6, "beta": 125.04}, "sites": [["Ca", "4e", 0.2392, 0.0534, 0.7522], ["Nb", "2a", 0, 0, 0], ["Mo", "2d", 0.5, 0, 0.5], ["O", "4e", 0.1351, 0.211, 0.4447], ["O", "4e", 0.2457, 0.6932, 0.4521], ["O", "4e", 0.3414, 0.0365, 0.2422]], "relaxed_in": "r²SCAN+U (U = 2.7 eV on Mo)", "starting_structure": "a guess, made by putting other elements into a known structure and scaling its cell"}, "ground_state": {"method": "r²SCAN+U", "program": "dft", "energy_above_hull_meV_per_atom": 0, "magnetic_order": "antiferromagnetic"}, "notes_on_the_results": {"notes": ["The optical frequencies at Γ are without the shift of the longitudinal modes, which takes none above the highest.", "The zone's boundary is listed only where a wave doubles the cell. The softest mode there has 27% of its kinetic energy on O, 27% on Nb, 26% on Mo and 20% on Ca, and moves the atoms mostly along a. O moves furthest.", "The forces are those of its calculated antiferromagnetic order at 0 K.", "The remaining notes are on the crystal's structure and ground state.", "In rougher runs, whose k-points may differ, another magnetic order lies only 0.5 meV per Mo above the one that is given, and has a gap in r²SCAN+U that is about 0.3 eV wider."]}, "run_times": {"this_property": ["r²SCAN+U single point, 145 runs (spin-polarised): from 33 s (20 atoms, 128 k-points) to 5.8 min (40 atoms, 64 k-points) on 16 vCPUs (Intel Xeon), summing to 4.6 h.", "PBEsol+U single point (20 atoms, 36 k-points, spin-polarised): 20 s on 4 vCPUs (Intel Xeon).", "PBEsol+U single point (20 atoms, 160 k-points, spin-polarised): 31 s on 16 vCPUs (Intel Xeon).", "PBEsol+U relaxation (20 atoms, 36 k-points, spin-polarised, 6 steps): 21 s on 16 vCPUs (Intel Xeon).", "PBEsol+U single point with band energies, 2 runs (20 atoms, 160 k-points, spin-polarised): 31 s (bands at 59 k-points) and 43 s (bands at 146 k-points) on 16 vCPUs (Intel Xeon).", "PBEsol+U DFPT permittivity and Born charges with their ground state (20 atoms, 72 k-points, further k-points of its own for the field's response, spin-polarised): 2.5 min on 16 vCPUs (Intel Xeon).", "phonopy, phonon spectrum and thermal properties from given force constants (20 atoms): 7 s on 4 vCPUs (AMD EPYC).", "phonopy, phonon density of states from given force constants (20 atoms): 4 s on 4 vCPUs (AMD EPYC).", "phonopy, phonon dispersion from given force constants (20 atoms): 2 s on 4 vCPUs (AMD EPYC).", "Together these used 75 vCPU-hours."]}}